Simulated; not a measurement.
{"formula": "NpO(PO4)", "space_group": "Pnma", "property": "refractive index and optical absorption", "method": {"name": "r²SCAN by independent particles, moved to HSE06's gap, without excitons, local fields, phonons or spin–orbit coupling", "program": "dft", "known_error": "We have no test on magnets, and in our tests on 54 other crystals with direct gaps over 1.2 eV, it missed the refractive index measured below the gap by 3% on average."}, "notes": ["Spin–orbit coupling, which is left out, splits a partly filled f shell, and may change the gap and this spectrum markedly.", "The onsets share the error of HSE06's gap. We have no test on such magnets, and in our tests on four magnetic dioxides of actinides HSE06 missed the measured gap by 0.3 eV on average.", "Coordinates of k are in the reciprocal axes of the conventional cell.", "The remaining notes are on the crystal's structure and ground state.", "A partly filled 5f shell has several states in r²SCAN, and a calculation can end in one that is up to 0.1 eV per atom above the lowest, with another gap and another ranking of the magnetic orders.", "The ground state's moments on neptunium are the spins alone, without the orbital moments that spin–orbit coupling brings. The real moments on neptunium, and their order, may be quite different, or they may vanish.", "r²SCAN puts the filled 5f levels of neptunium too high and the empty ones too low, so the real gap may be much wider than r²SCAN's, as it was by 1.5 to 2 eV in our tests of three dioxides.", "With spin–orbit coupling a gap in r²SCAN is usually too narrow, so it needn't be nearer the real one than the gap without.", "r²SCAN can choose the wrong magnetic order, or give one to a crystal that really has none."], "caution": "Some of these results are doubtful; see the notes after them.", "values": {"refractive_index_at_long_wavelengths": 1.88, "electronic_permittivity": 3.52, "refractive_index_at_589_nm": 1.92, "refractive_index_at_589_nm_by_polarisation": {"along a": 2.06, "along b": 1.86, "along c": 1.84}, "birefringence_at_long_wavelengths": 0.204, "birefringence_at_589_nm": 0.223, "abbe_number": 24, "onset_of_direct_absorption_at_1_per_μm_eV": 3.32, "onset_above_band_gap_eV": 0.04, "onset_of_direct_absorption_at_10_per_μm_eV": 4.53, "direct_absorption_at_589_nm_per_μm": 0, "efficiency_of_an_ideal_solar_cell_0.5_μm_thick_by_direct_absorption_percent": 1.6}, "structure": {"cell": {"a": 7.937, "b": 6.889, "c": 7.559}, "sites": [["Np", "4c", 0.1225, 0.25, 0.2558], ["P", "4c", 0.3803, 0.25, 0.6402], ["O", "4c", 0.037, 0.25, 0.9816], ["O", "4c", 0.219, 0.25, 0.5267], ["O", "4c", 0.3697, 0.25, 0.1834], ["O", "8d", 0.1157, 0.5686, 0.2572]], "relaxed_in": "r²SCAN", "starting_structure": "a calculated one from the Alexandria database"}, "ground_state": {"method": "r²SCAN", "program": "dft", "energy_above_hull_meV_per_atom": 35, "magnetic_order": "antiferromagnetic"}, "notes_on_the_results": {"notes": ["Every transition is moved up by 2.12 eV, which makes the least direct gap 3.31 eV, as in HSE06. The band gap in HSE06 is 3.28 eV, and without phonons nothing is absorbed between the two.", "The transition across r²SCAN's least direct gap, at the zone-boundary point k = (0, 0.5, 0.5), is forbidden or nearly so: its Kane energy 2|p|²/m is under 0.01 eV. The first transition at that point whose mean Kane energy is 1 eV or more lies 2.75 eV higher.", "Some polarisation reaches 1 per μm at 3.31 eV, and each has done so by 3.72 eV. But they don't all reach it at once until 3.93 eV. By axis, it is first reached at 3.71 eV along a, 3.31 eV along b and 3.32 eV along c.", "Up to 10 eV, the mean ε₂, smoothed by 0.1 eV, has peaks of 1.7 at 4.8 eV, 2.6 at 5.4 eV, 3.5 at 6.2 eV and 2.9 at 8.5 eV.", "The shift exceeds the gap that it corrects, so the strength of the absorption near the edge is uncertain. Where that absorption is strong, the index is uncertain too, even at long wavelengths. In a magnet one shift for all transitions is crude, and those within an ion's own shell, which colour many such crystals, are missing. Local fields, which are strong in a molecule or a molecular ion, would lower the index most along its bonds, and can halve the birefringence. With Np, spin–orbit coupling could lower the edge by anything from almost nothing to about 1.2 eV, and no value from this spectrum is corrected for that. If p, d or f levels of Np form a band edge, spin–orbit coupling mixes them, which can brighten a weak or forbidden transition, though not one that parity forbids, and can shrink the spread between polarisations. r²SCAN misplaces the f levels of Np, so the transitions from or to them are unreliable.", "The remaining notes are on the crystal's structure and ground state.", "The crystal lies 35 meV per atom above another structure of this formula, one built by analogy with a form of UPO₅, in space group P-1."]}, "run_times": {"this_property": ["HSE06 single point with band energies, 2 runs (28 atoms, 3×3×3 k-mesh, bands at 8 k-points, spin-polarised): 15 to 19 min each on 16 vCPUs (Intel Xeon).", "PBEsol+U single point, 2 runs (28 atoms, 8 k-points, spin-polarised): 44 to 85 s each on 4 vCPUs (Intel Xeon).", "PBEsol+U search for the lowest filling of the orbitals (28 atoms, 8 k-points, spin-polarised, light settings): 3.4 min on 4 vCPUs (Intel Xeon).", "r²SCAN single point with independent-particle optics, 2 runs (28 atoms, 96 k-points, spin-polarised): 3.3 min (1 k-point for the optics, 85 empty bands) and 33 min (135 empty bands, k·p interpolation between the k-points) on 16 vCPUs (Intel Xeon).", "Together these used 19 vCPU-hours."]}}